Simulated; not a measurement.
{"step": "CH3CHCH* → CH3CCH* + H*", "face": "NiAl(110)", "about": "Part of a network of reactions for the thermal atomic layer deposition of NiAl on itself. The slab was cut from the crystal at rev-vdW-DF2's lattice (a = 2.881 Å), and is 6.2 Å thick, with its lowest 50% of atoms held and Al and Ni outermost. In rev-vdW-DF2 it had the lowest surface energy of 8 endings of 5 low-index faces that aren't polar, each in its smallest cell, at chemical potentials midway between those of the film's equilibria with its two neighbouring solids. In rev-vdW-DF2's tests of this slab with Cl, CO and an adatom, a finer k-mesh than the energies' moved an energy of adsorption by up to 0.02 eV (1.2%), a wider cell (where the site was the same) by 0.01 eV (1.1%), and more held layers by 0.04 eV (2.9%), where the percentages are of those energies' mean size.", "method": "Plane-wave PAW DFT in our DFT code. rev-vdW-DF2 made the structures and vibrations, from starts that learned potentials proposed, and r²SCAN+rVV10, optB88-vdW and RPBE are single points on those structures. optB88-vdW is close kin to rev-vdW-DF2, so their agreement shows little, and RPBE has no dispersion, so it binds large fragments too weakly. A star marks what is adsorbed. Each fragment is alone in its cell on a clean face, where a film that grows is crowded and rough. Energies are electronic, with no zero-point energy unless they say so. The slab is Al32Ni32, with its lowest 32 atoms held, in a cell of 0.94 nm² by 22.5 Å, with a dipole correction. Its k-mesh is 2×2 shifted for structures and 3×3 for energies, which are extrapolated from a Gaussian smearing of 0.2 eV. Each energy had a search for lower electronic states. rev-vdW-DF2's also tested for a magnet, and the other methods have spin only where it found one. Wavenumbers are with the slab held still, so by the reduced mass the stretch of a bond to one of its atoms is too low, by up to about half where that atom is much the lighter. Reactants and products are each at their lowest found, and apart, from runs that aren't among those timed here. Atoms count as bonded within 1.22 times the sum of their covalent radii plus 0.1 Å, and hollows of different stacking aren't told apart.", "search": "The learned potential PET-MAD began 18 scans and 40 guesses with the bonds half made, and refined the lowest, which it also tried at 24 other places. Another learned potential climbed from 32 copies of the lowest tops. DFT tried 4 of the lowest paths, and a lower one may exist. Moves between sites and conformers are taken to be faster than the step. One calculator jumped between all these structures, which is the likely cause of any warning on its trajectory's energy.", "known_errors": ["Against 15 barriers of small molecules on Ru, Rh, Ir and NiAl, derived from measurements (three are those of functionals that match molecular beams, one of them RPBE), the mean absolute error was 0.41 eV (46% of the mean size) in rev-vdW-DF2, 0.50 (55%) in r²SCAN+rVV10, 0.35 (39%) in optB88-vdW and 0.16 (18%) in RPBE. On average rev-vdW-DF2 put the 7 from the gas 0.56 eV (77%) too low, the 5 splittings on the surface 0.29 eV (31%) too low and the 3 recombinations 0.28 eV (22%) too high. In rev-vdW-DF2, 29 differences between them of over 0.2 eV (0.87 on average) were 58% off, and 86% had the right sign. So rev-vdW-DF2 missed our pass mark (0.2 eV and 25%, with differences under 50% off and 85% right in sign). RPBE met it. Trends between faces are barely tested. No measured case had a halogen, a precursor or a large ligand, or was on Mo or a silicide.", "A random 162 steps were searched again on PET-MAD alone, about three times as hard and from another seed. In rev-vdW-DF2 its top was over 0.1 eV lower (about 14% of a typical barrier) in 24, and that much higher in 11. Only 10 of the lower ones were converged saddles that lead to the products, and those were at most 0.5 eV lower.", "As a test of the program alone, VASP made r²SCAN+rVV10 single points on the same structures for 1099 steps of smaller fragments without spin. Its barriers differed from our DFT code's by a mean 0.004 eV (0.6% of their mean size), and by at most 0.03."], "outcome": "The top is a saddle that was converged on DFT's forces, with a negative curvature along its mode. DFT relaxations from its two sides gave the structures before and after it. Those could stop at 0.05 eV/Å, so either may be a shelf and no true minimum.", "top_above_the_reactants_eV": {"rev-vdW-DF2": 0.67, "r²SCAN+rVV10": 0.64, "optB88-vdW": 0.73, "RPBE": 0.8, "range": "0.16 eV, 23% of their mean size (0.09 eV without RPBE)"}, "reaction_energy_eV": {"rev-vdW-DF2": -0.29, "r²SCAN+rVV10": -0.42, "optB88-vdW": -0.23, "RPBE": -0.21, "range": "0.21 eV, 73% of their mean size (0.19 eV without RPBE)", "signs": "agree"}, "rates": {"about": "By transition-state theory, at kT/h over the highest in free energy of the top and the two sides, with no tunnelling, diffusion or count of equivalent paths. Where two fragments meet, a constant is per site, and is to be multiplied by both coverages. The adsorbate's atoms vibrate harmonically on a rigid slab, with imaginary modes and those under 50 cm⁻¹ raised to that, which understates the entropy of what is loosely bound.", "°C": [200, 300, 400], "forward": {"rev-vdW-DF2_zero_point_change_to_the_top_eV": -0.13, "rev-vdW-DF2_prefactor_over_the_top_at_300_°C_per_s": "3.9e+12", "log10_rate_constant_per_s": {"rev-vdW-DF2": [6.8, 7.9, 8.6], "r²SCAN+rVV10": [7.2, 8.2, 8.9], "optB88-vdW": [6.2, 7.4, 8.2], "RPBE": [5.4, 6.7, 7.6], "range": [1.8, 1.5, 1.3], "range_without_RPBE": [1.0, 0.8, 0.7]}}, "backward": {"rev-vdW-DF2_zero_point_change_to_the_top_eV": 0.0, "rev-vdW-DF2_prefactor_over_the_top_at_300_°C_per_s": "4.9e+12", "log10_rate_constant_per_s": {"rev-vdW-DF2": [2.5, 4.3, 5.6], "r²SCAN+rVV10": [1.4, 3.4, 4.8], "optB88-vdW": [2.5, 4.3, 5.6], "RPBE": [1.9, 3.8, 5.1], "range": [1.1, 0.9, 0.8], "range_without_RPBE": [1.1, 0.9, 0.8]}}}, "in_rev-vdW-DF2": {"apart": {"CH3CHCH*": "C to 1 Al and 2 Ni; C to 1 Ni", "CH3CCH*": "C to 1 Al and 2 Ni (×2)", "H*": "H to 1 Al and 2 Ni"}, "along_the_path": {"before": {"eV_against_the_top_on_the_structures_mesh": -0.6, "parting_C3–H4_Å": 1.1, "bonded": "C to 1 Al and 1 Ni; C to 1 Ni"}, "top": {"eV_against_the_top_on_the_structures_mesh": 0.0, "parting_C3–H4_Å": 1.65, "bonded": "C to 1 Al and 1 Ni; C to 1 Al and 2 Ni; H to 1 Ni"}, "after": {"eV_against_the_top_on_the_structures_mesh": -0.93, "parting_C3–H4_Å": 3.25, "bonded": "C to 1 Al and 2 Ni (×2); H to 1 Al and 2 Ni"}}, "at_the_top": {"bonds_to_the_slab_Å": {"C1–Al(s)": [1.98], "C1–Ni(s)": [2.02], "C3–Ni(s)": [2.06, 2.19], "C3–Al(s)": [2.33], "H4–Ni(s)": [1.49]}, "own_bonds_Å": {"C1–H2": 1.1, "C1–C3": 1.42, "C3–C5": 1.53, "C5–H6": 1.1, "C5–H7": 1.1, "C5–H8": 1.1}, "bader_charge_e": -1.26, "bader_charges_e": {"C1": -0.77, "H2": 0.02, "C3": -0.49, "H4": -0.07, "C5": 0.01, "H6": 0.02, "H7": 0.02, "H8": -0.01}, "work_function_eV": {"clean": 4.89, "with_it": 4.37}, "d_band_centre_of_the_bonded_atoms_when_clean_eV": -1.53, "largest_move_of_a_slab_atom_Å": 0.27, "wavenumbers_cm-1": "741i 120 171 174 232 320 361 436 523 596 782 897 982 999 1135 1247 1348 1414 1431 1931 2907 2959 2963 2995", "structure_Å": "C1 0.00 0.00 1.45; H2 0.15 0.61 2.36; C3 0.57 -1.30 1.42; H4 -0.74 -2.31 1.41; C5 1.28 -1.82 2.67; H6 1.97 -1.05 3.06; H7 0.53 -2.04 3.45; H8 1.85 -2.75 2.51; Al(s) -1.39 0.25 0.06; Ni(s) 1.34 0.12 -0.06; Al(s) 2.11 -2.25 -0.05; Ni(s) -0.39 -2.41 -0.03"}}, "run_times": ["a search for a fragment's poses with the learned potential PET-MAD (72 atoms): 235 s on 16 vCPUs (AMD EPYC).", "a search for a step's saddles with the learned potential PET-MAD (72 atoms): 638 s on 16 vCPUs (AMD EPYC).", "rev-vdW-DF2 search for a saddle and its ends in our DFT code, with the learned potential PET-MAD choosing the steps, 2 runs (72 atoms): 295 to 419 s each on 16 vCPUs (AMD EPYC).", "rev-vdW-DF2 relaxation of a slab in our DFT code (64 atoms): 23 s on 16 vCPUs (AMD EPYC).", "rev-vdW-DF2 single point on a slab in our DFT code, with a search for lower electronic states, 3 runs (64 to 72 atoms): 11 to 148 s each on 16 vCPUs (AMD EPYC).", "r²SCAN+rVV10 single point on a slab in our DFT code, with a search for lower electronic states, 2 runs (64 to 72 atoms): 71 to 81 s each on 16 vCPUs (AMD EPYC).", "optB88-vdW single point on a slab in our DFT code, with a search for lower electronic states, 2 runs (64 to 72 atoms): 18 to 41 s each on 16 vCPUs (AMD EPYC).", "RPBE single point on a slab in our DFT code, with a search for lower electronic states, 2 runs (64 to 72 atoms): 17 to 28 s each on 16 vCPUs (AMD EPYC).", "searches for saddles and their ends with a learned potential, and not DFT (72 atoms): 25 s on one shared H100.", "rev-vdW-DF2 force constants of an adsorbate by finite differences in our DFT code, 2 runs (72 atoms): 165 to 248 s each on 16 vCPUs (AMD EPYC)."]}